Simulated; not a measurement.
{"formula": "Bi4Ti3O12", "space_group": "Pc", "property": "second-order optical susceptibility", "method": {"name": "r²SCAN perturbation theory to third order, for the electrons at low frequency with the ions held", "program": "The DFT code, with our own scripts for the figures over directions", "known_error": "In our tests on 17 crystals with gaps over 1.5 eV in r²SCAN, a main entry was typically 15% from the one measured with infrared light and at worst 3 times it, in NaNO₂, and small entries were far rougher."}, "notes": ["The response has local fields but no excitons, and keeps r²SCAN's own gap, which is about 2.8 eV on its k-mesh, though a mesh can miss the band edges.", "d is half of χ⁽²⁾, in Voigt's notation with x along a, y along b and z normal to both. Symmetry, and Kleinman's at low frequency, gives the entries that aren't listed, and all change sign in the inverted crystal.", "A powder's d is Kurtz and Perry's root mean square over orientations, which ignores phase matching. The largest d is a size, without its sign.", "Miller's ratio is the powder's d over the cube of the mean linear susceptibility.", "Where a cation has a lone pair, as Pb, Bi and Sn can, r²SCAN can greatly overstate the polar distortion, as it did in PbTiO₃ and Sn₂P₂S₆.", "The tests that give the known error had no compound of Bi.", "The values leave out spin–orbit coupling.", "The remaining notes are on the crystal's structure and ground state.", "With spin–orbit coupling a gap in r²SCAN is usually too narrow, so it needn't be nearer the real one than the gap without."], "caution": "The crystal's structure or ground state is in some doubt; see the notes after the results.", "values": {"powder_d_pm_per_V": 7.49, "largest_d_with_pump_and_harmonic_polarised_alike_pm_per_V": 16.0, "light_polarised_for_that_d": "along c", "d_pm_per_V": {"d33": 15.7, "d31": 3.03, "d13": -1.26, "d11": -1.26, "d12": 0.85, "d32": 0.2}, "refractive_indices_for_light_polarised": {"at θ = 64° from z and φ = 0° from x": 2.461, "at θ = 26° from z and φ = 180° from x": 2.475, "along b": 2.559}, "miller_ratio_pm_per_V": 0.052}, "measured": ["Measured on Bi4Ti3O12 (phase not stated): refractive index 2.59 (single crystal).", "Measured on Bi4Ti3O12 (phase not stated): refractive index 2.6725 (at 589 nm)."], "structure": {"cell": {"a": 16.789, "b": 5.41, "c": 5.464, "beta": 99.33}, "sites": [["Bi", "2a", 0, 0.227, 0], ["Bi", "2a", 0.154, 0.2712, 0.5815], ["Bi", "2a", 0.4459, 0.2464, 0.7437], ["Bi", "2a", 0.7114, 0.25, 0.8803], ["Ti", "2a", 0.3225, 0.2508, 0.2317], ["Ti", "2a", 0.5814, 0.2524, 0.3573], ["Ti", "2a", 0.8346, 0.252, 0.49], ["O", "2a", 0.0782, 0.4896, 0.8176], ["O", "2a", 0.0784, 0.01, 0.3177], ["O", "2a", 0.2183, 0.3041, 0.1861], ["O", "2a", 0.3347, 0.0352, 0.5378], ["O", "2a", 0.3584, 0.4838, 1.0006], ["O", "2a", 0.4656, 0.1856, 0.348], ["O", "2a", 0.5661, 0.4633, 0.6677], ["O", "2a", 0.6004, 0.0267, 0.1244], ["O", "2a", 0.6983, 0.3229, 0.4671], ["O", "2a", 0.8001, 0.0282, 0.2177], ["O", "2a", 0.8276, 0.4515, 0.8026], ["O", "2a", 0.9397, 0.191, 0.5527]], "relaxed_in": "r²SCAN", "starting_structure": "a calculated one from the Materials Project"}, "ground_state": {"method": "r²SCAN", "program": "dft", "energy_above_hull_meV_per_atom": 0, "magnetic_order": "none"}, "notes_on_the_results": {"notes": ["The remaining notes are on the crystal's structure and ground state.", "The ground state's band edges weren't searched for again with spin–orbit coupling, so its gap with that may be too wide.", "Without spin–orbit coupling, a wide gap in r²SCAN of an oxide of Bi is typically within about 10% of the measured edge of absorption."]}, "run_times": {"this_property": ["r²SCAN DFPT Raman tensors and χ⁽²⁾ with their ground state (38 atoms, 50 k-points, 50-point k-mesh for the density and further k-points of its own for the field's response): 11 min on 16 vCPUs (AMD EPYC)."]}}